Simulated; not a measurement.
{"formula": "Sc2Mg3Zr3", "space_group": "Amm2", "property": "Bader charges", "method": {"name": "r²SCAN, with Bader's analysis of the density", "program": "our DFT code", "known_error": "In our tests on over 100 crystals, our DFT code's and VASP's mean charges of an element differed by 0.01 e in the median, and by about 0.3 e at most, in perchlorates, where our DFT code's match a calculation with all the electrons."}, "notes": ["Sites are numbered by element in the order of the structure's list, and are given only where an element's atoms differ by 0.05 e or more.", "A Bader charge is not an oxidation state: in a salt it's usually smaller, and in an alloy it also counts how the atoms share the space.", "Our own script averages the atoms' charges, and gives any maximum of the density on a bond between two like atoms of a non-metal or metalloid to those atoms.", "Electrons between the atoms, as in an electride, count as an atom's unless the density has a maximum there."], "caution": "The crystal's structure or ground state is in some doubt; see the notes after the results.", "values": {"mean_charges_e": {"Sc": 1.02, "Mg": 0.98, "Zr": -1.66}, "charges_of_unlike_sites_e": {"Zr1": -1.84, "Zr2": -1.56}, "mean_basin_volumes_Å3": {"Sc": 16.1, "Mg": 11.9, "Zr": 39.1}}, "structure": {"cell": {"a": 5.066, "b": 6.291, "c": 11.618}, "sites": [["Sc", "2a", 0, 0, 0], ["Sc", "2b", 0.5, 0, 0.3405], ["Mg", "2a", 0, 0, 0.5031], ["Mg", "4e", 0.5, 0.2426, 0.0967], ["Zr", "2b", 0.5, 0, 0.8362], ["Zr", "4d", 0, 0.2404, 0.7592]], "relaxed_in": "r²SCAN", "starting_structure": "a calculated one from the Open Quantum Materials Database"}, "ground_state": {"method": "r²SCAN", "program": "our DFT code", "energy_above_hull_meV_per_atom": 113, "magnetic_order": "antiferromagnetic", "kind_of_order_is_decided_in_this_method": false}, "notes_on_the_results": {"notes": ["The remaining notes are on the crystal's structure and ground state.", "The magnetic order is undecided, since the lowest states are too close to rank with confidence. Only some starts reach its moments, and DFT often gives such a metal moments that the real one lacks, so this one's may not be real."]}, "run_times": {"this_property": ["Our DFT code, r²SCAN single point with Bader charges (16 atoms, 288 k-points, spin-polarised): 5.3 min on 16 vCPUs (Intel Xeon)."]}}